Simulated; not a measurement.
{"formula": "PbC4NH5S2", "space_group": "P-1", "property": "lattice thermal conductivity", "of": {"temperature_K": 300}, "method": {"name": "the phonons' Boltzmann equation with three-phonon, four-phonon and isotope scattering, and wave-like tunnelling between branches, on forces from r²SCAN+rVV10", "program": "The DFT code, phono3py 4.13 and FourPhonon 1.3, with our own scripts for the force constants", "known_error": "In our tests near 300 K, some in PBEsol, crystals that were too anharmonic for this method or had imaginary modes came out at 0.3 to 4 times the measured value."}, "notes": ["An element's sites are numbered in the order in which the structure lists them.", "Wavevectors q are in the reciprocal axes of the conventional cell.", "The vibrations are calculated without spin–orbit coupling, which can shift them with such heavy atoms.", "The remaining notes are on the crystal's structure and ground state.", "The gap in r²SCAN+rVV10 is typically 20 to 30% too narrow, by our tests.", "With spin–orbit coupling a gap in r²SCAN+rVV10 is usually too narrow, so it needn't be nearer the real one than the gap without."], "caution": "Some of these results are doubtful; see the notes after them.", "structure": {"cell": {"a": 6.915, "b": 7.061, "c": 7.811, "alpha": 85.82, "beta": 67.22, "gamma": 65.73}, "sites": [["N", "2i", 0.1385, 0.088, 0.2637], ["H", "2i", 0.0381, 0.0754, 0.2019], ["H", "2i", 0.1215, 0.762, 0.4783], ["H", "2i", 0.1539, 0.0914, 0.5254], ["H", "2i", 0.2969, 0.966, 0.2086], ["H", "2i", 0.4717, 0.1754, 0.4486], ["Pb", "2i", 0.196, 0.4488, 0.1598], ["C", "2i", 0.0331, 0.0912, 0.4669], ["C", "2i", 0.3994, 0.4055, 0.6557], ["C", "2i", 0.416, 0.5924, 0.6844], ["C", "2i", 0.4819, 0.32, 0.4722], ["S", "2i", 0.2827, 0.2668, 0.8328], ["S", "2i", 0.3189, 0.7238, 0.905]], "relaxed_in": "r²SCAN+rVV10", "starting_structure": "a measured one from the Crystallography Open Database"}, "values": {"conductivity_W_per_m_K": null}, "ground_state": {"method": "r²SCAN+rVV10", "program": "dft", "energy_above_hull_meV_per_atom": 156, "magnetic_order": "none"}, "notes_on_the_results": {"notes": ["The conductivity isn't settled, since the calculation gives its phonons a mean width of 9.6% of their frequencies, which is too wide for the method, whose limit is 8%. That width may be the method's error, since the crystal has stiff bonds, with phonons up to 3475 cm⁻¹, and where such bonds swing, as in a molecular ion, this method can overstate four-phonon scattering. Without four-phonon scattering, whose calculated rates are unsure once they are so high, the mean width would be 2.9%. The fitted force constants give no imaginary phonon.", "The solution itself came to 1.64 W/(m K), as a mean over directions. That and the figures below may be far off, and count as no values. In our tests, crystals that were too anharmonic mostly came out at 0.4 to 0.9 times their measured conductivities, but CuI at 4 times. The force constants were fitted to the forces in 142 randomly displaced supercells, with Born charges found by perturbation theory with r²SCAN.", "By direction, the solution came to 1.93 W/(m K) along a, 1.27 along b and 1.78 along c, and its principal values are 1.26, 1.64 and 2.03. The lowest lies 5° from b.", "The heat capacity is 1.57 MJ/(m³ K). In displacements as large as classical thermal motion's, the cubic forces are 13% of the harmonic ones. The strongest bonds set that figure, which says little of a loosely held atom. Over all the modes, most of which carry little heat, the phonons' widths are on average 9.6% of their frequencies, and would be 2.9% without four-phonon scattering. Four-phonon collisions make 17% of the scattering of those that carry the heat.", "Half of the heat is carried by phonons below 27 cm⁻¹, and nine tenths below 83, in a spectrum that reaches 3475 and whose widest gap runs from 1615 to 2994. Half is carried by free paths of over 16 nm, in modes that hold 0.79% of the heat capacity. Half is carried by phonons that are faster than 1.7 km/s, and half by those that live longer than 9.5 ps. These medians follow whichever modes still carry the heat, so more scattering can raise them.", "By frequency, in steps of 20 cm⁻¹ from zero, the shares of the heat are 33, 44, 11, 1, 2, 2 and 2%, with 4% above 140. By branch, counted from the lowest at each wavevector, the first 6 carry 27, 31, 22, 7, 1 and 2%, and the other 72 together 10%.", "These are the 8 modes with the largest shares of the heat on this mesh of 245 wavevectors, each with its number of equivalent wavevectors, its frequency, speed and lifetime, and their joint share: branch 2 at q = (1/7, 0, 0), ×2, 16 cm⁻¹, 3.5 km/s, 19 ps, 5.3%; branch 3 at q = (0, 1/7, 0), ×2, 20 cm⁻¹, 2.9 km/s, 25 ps, 4.6%; branch 3 at q = (1/7, 1/7, 0), ×2, 28 cm⁻¹, 3.2 km/s, 14 ps, 3.3%; branch 3 at q = (1/7, 1/7, 1/5), ×2, 27 cm⁻¹, 2.8 km/s, 14 ps, 2.8%; branch 2 at q = (0, 1/7, 0), ×2, 13 cm⁻¹, 2.3 km/s, 19 ps, 2.3%; branch 2 at q = (1/7, 1/7, 0), ×2, 17 cm⁻¹, 2.9 km/s, 12 ps, 2.3%; branch 3 at q = (1/7, 0, 1/5), ×2, 28 cm⁻¹, 2.6 km/s, 10 ps, 1.9%; branch 1 at q = (1/7, 0, 0), ×2, 9 cm⁻¹, 1.6 km/s, 32 ps, 1.8%. The modes nearest Γ also stand for the longer waves that the mesh misses, so their shares, and those of the lowest frequencies, depend on the mesh. The four-phonon rates are sampled at random, so the lifetime and share of a mode that is scattered mostly that way can be far off.", "It would be 14% higher without four-phonon scattering, the same with one isotope of each element, and 1% lower by relaxation times, which treat every collision as resisting the flow. Tunnelling between modes gives 53% of it, or 0.87 W/(m K), which is left out of the shares of the heat above. Our own correction for the longest sound waves, which phono3py's mesh samples poorly, gives 9% of the conductivity. In grains of 100 nm, whose walls scatter every phonon, it is 1.49 W/(m K), or 91% as much. That includes 0.87 W/(m K) of tunnelling, which was calculated again with the walls' scattering added to the modes' widths. Of the heat in those grains, tunnelling aside, half is carried below 28 cm⁻¹ and nine tenths below 99, and the lowest three branches carry 76%. With tunnelling, the conductivity within such a grain is 1.81 W/(m K) along a, 1.15 along b and 1.59 along c. Tunnelling isn't calculated again for the mean values without four-phonon scattering and with one isotope of each element, but is held at 0.87 W/(m K).", "By the fitted force constants, the lowest optical mode at Γ is 39 cm⁻¹, moving the atoms mostly along b, with 90% of its kinetic energy on Pb; and the lowest mode of the waves that double the cell, at q = (0, 0, 1/2), is 22 cm⁻¹, with 74% of its kinetic energy on Pb and 21% on S (11% on S2). Under 40 cm⁻¹ the fit can be off by tens of cm⁻¹, and can hide a weak instability. A mode can be low because its atoms are heavy, so these shares needn't show which atom is held most loosely.", "At 300 K its phonons are strongly damped. Heat then also shifts their frequencies, which is left out, and can change the value by a third or more. The widths and the four-phonon share may be too high, and the conductivity too low, since the crystal has stiff bonds, with phonons up to 3475 cm⁻¹, and where such bonds swing, as in a molecular ion, this method can overstate four-phonon scattering. Hydrogen's zero-point motion is large, and its effect on the force constants is left out. In our test, r²SCAN gave LiH 1.5 times its measured conductivity, and NaH 3 times a pressed pellet's.", "A separate calculation of its harmonic spectrum, by frozen waves, found no imaginary mode at its own wavevectors."]}, "run_times": {"this_property": ["Drawing of randomly displaced supercells: 4 s on 4 vCPUs (Intel Xeon).", "r²SCAN+rVV10 single point, 142 runs: from 4 s (78 atoms, 4 k-points) to 22 s (130 atoms, 2×2×2 k-mesh) on 16 vCPUs (AMD EPYC), summing to 22 min.", "r²SCAN+rVV10 single point, 4 runs (78 atoms, 2 k-points): 12 to 18 s each on 4 vCPUs (AMD EPYC), summing to 57 s.", "r²SCAN DFPT permittivity and Born charges with their ground state (26 atoms, 48 k-points, further k-points of its own for the field's response): 24 s on 16 vCPUs (AMD EPYC).", "phono3py and FourPhonon, phonon Boltzmann transport with three-phonon scattering and randomly sampled four-phonon processes, after a fit of force constants to given forces (26 atoms, 245 three-phonon q-points): 31 min on 16 vCPUs (AMD EPYC).", "Together these used 14 vCPU-hours."]}}